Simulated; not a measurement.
{"formula": "HfFe5P3", "space_group": "P2_1/m", "property": "orbital make-up of the electronic states", "method": {"name": "r²SCAN, with Löwdin's projections of the states", "program": "our DFT code", "known_error": "In our tests on 61 crystals, our DFT code and VASP agreed within 0.05 eV on a centre and 1 point on a share nine times in ten, but another choice of orbitals often changes a share by 10 to 60% of itself, and typically moves a centre by 0.1 eV, or by 0.3 for an early metal's d and 0.7 for a metal's p."}, "notes": ["Our DFT code projects the states on free atoms' orbitals, made orthogonal by Löwdin's method, and our own script averages over energy, so counts and shares are approximate.", "A shell's centre is the mean energy of the middle 80% of its filled states, over all its element's atoms, and its marks are the means around their 10% and 90% points. Its count includes its share of the bonds, so a formally empty shell has one too.", "Energies are from the Fermi level, and states are counted down to −12 eV, or −17 for Hf 5d and P 3p. A shell may have gaps between its marks, so its centre is a mean and needn't be a level. Weight in a distant band can pull a mark far out, and the centre too.", "Densities of states are of both spins, and are converged to about 5%, except beside narrow peaks and in dips. Those at the Fermi level are averaged over about 0.1 eV, so beside a steep edge they take in its tail.", "The rest of the states lies in shells that aren't named, such as most elements' outer s, or in no orbital, as between the atoms. Most metals' empty p shells aren't projected on, so their neighbours' counts and shares take in part of that weight.", "These states are calculated without spin–orbit coupling, which would split Hf 5d.", "The remaining notes are on the crystal's structure and ground state.", "r²SCAN puts the magnetic metals Cr, Fe and Co too low in energy beside many of their compounds, so one that has been made can seem unstable, most of all where that element is among its competing phases.", "r²SCAN can give a metal moments that are too large, or that the real one lacks, and can choose the wrong order."], "structure": {"cell": {"a": 6.482, "b": 3.669, "c": 9.161, "beta": 100.11}, "sites": [["Hf", "2e", 0.1958, 0.25, 0.2905], ["Fe", "2e", 0.0792, 0.25, 0.5929], ["Fe", "2e", 0.3748, 0.25, 0.0119], ["Fe", "2e", 0.4665, 0.25, 0.5924], ["Fe", "2e", 0.687, 0.25, 0.2309], ["Fe", "2e", 0.8761, 0.25, 0.9953], ["P", "2e", 0.0968, 0.25, 0.8272], ["P", "2e", 0.5657, 0.25, 0.8254], ["P", "2e", 0.7456, 0.25, 0.4818]], "relaxed_in": "r²SCAN", "starting_structure": "a guess, made by putting other elements into another crystal's structure, and relaxing or resizing it with learned potentials"}, "values": {"filled_shells": {"Hf 5d": {"electrons_per_atom": 3.3, "centre_eV": -3.61, "lower_mark_eV": null, "upper_mark_eV": -0.7}, "Fe 3d": {"electrons_per_atom": 6.9, "centre_eV": -2.65, "lower_mark_eV": -5.4, "upper_mark_eV": -0.8}, "P 3p": {"electrons_per_atom": 3.8, "centre_eV": -5.68, "lower_mark_eV": -7.7, "upper_mark_eV": -2.7}}, "states_at_the_fermi_level_per_eV_per_atom": 0.4, "mean_states_per_eV_per_atom_in_ranges_from_the_fermi_level": {"−1.5 to 0 eV": 0.79, "−0.3 to 0 eV": 0.47, "0 to 0.3 eV": 0.44, "0 to 1.5 eV": 0.74}, "shares_at_the_fermi_level_percent": {"Fe 3d": 76, "Hf 5d": 10, "P 3p": 8, "the rest": 6}, "states_at_the_fermi_level_per_eV_per_atom_of_its_element": {"Hf 5d": 0.36, "Fe 3d": 0.55, "P 3p": 0.092}}, "ground_state": {"method": "r²SCAN", "program": "our DFT code", "energy_above_hull_meV_per_atom": 5, "magnetic_order": "ferrimagnetic", "kind_of_order_is_decided_in_this_method": false}, "notes_on_the_results": {"notes": ["Part of Hf 5d lies far down, among the s bands, which pull its lower mark down to −9.5 eV, so that isn't given as a value.", "Within 1.5 eV of the Fermi level the density of states, per eV and atom and averaged over about 0.1 eV, is highest (1.18) at the lower end of that range. Within 1.5 eV of the Fermi level it is lowest (0.40) at −0.05 eV.", "The remaining notes are on the crystal's structure and ground state.", "The crystal lies 5 meV per atom above another structure of this formula, one built by analogy with a form of ZrCr₅P₃, in space group P2_1/m, which starts out like this one and relaxes to a lower minimum."]}, "run_times": {"this_property": ["Our DFT code, r²SCAN single point with density of states (18 atoms, 240 k-points, 1,584-point k-mesh for the density of states, spin-polarised): 7.8 min on 16 vCPUs (Intel Xeon)."]}}